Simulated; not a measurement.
{"formula": "ScFe2Al4", "space_group": "I4/mmm", "property": "orbital make-up of the electronic states", "method": {"name": "r²SCAN, with Löwdin's projections of the states", "program": "our DFT code", "known_error": "In our tests on 61 crystals, our DFT code and VASP agreed within 0.05 eV on a centre and 1 point on a share nine times in ten, but another choice of orbitals often changes a share by 10 to 60% of itself, and typically moves a centre by 0.1 eV, or by 0.3 for an early metal's d and 0.7 for a metal's p."}, "notes": ["Our DFT code projects the states on free atoms' orbitals, made orthogonal by Löwdin's method, and our own script averages over energy, so counts and shares are approximate.", "A shell's centre is the mean energy of the middle 80% of its filled states, over all its element's atoms, and its marks are the means around their 10% and 90% points. Its count includes its share of the bonds, so a formally empty shell has one too.", "Energies are from the Fermi level, and states are counted down to −12 eV, or −17 for Sc 3d and Al 3p. A shell may have gaps between its marks, so its centre is a mean and needn't be a level. Weight in a distant band can pull a mark far out, and the centre too.", "Densities of states are of both spins, and are converged to about 5%, except beside narrow peaks and in dips. Those at the Fermi level are averaged over about 0.1 eV, so beside a steep edge they take in its tail.", "The rest of the states lies in shells that aren't named, such as most elements' outer s, or in no orbital, as between the atoms. Most metals' empty p shells aren't projected on, so their neighbours' counts and shares take in part of that weight.", "The d shell of Sc is wide enough to take in part of the neighbours' states, so its weight in the filled states and at the Fermi level can be too high.", "The remaining notes are on the crystal's structure and ground state.", "r²SCAN puts the magnetic metals Cr, Fe and Co too low in energy beside many of their compounds, so one that has been made can seem unstable, most of all where that element is among its competing phases.", "r²SCAN can give a metal moments that are too large, or that the real one lacks, and can choose the wrong order."], "caution": "The crystal's structure or ground state is in some doubt; see the notes after the results.", "structure": {"cell": {"a": 6.446, "c": 5.011}, "sites": [["Sc", "2a", 0, 0, 0], ["Fe", "4d", 0, 0.5, 0.25], ["Al", "8h", 0.3002, 0.3002, 0]], "relaxed_in": "r²SCAN", "starting_structure": "a calculated one from the Alexandria database"}, "values": {"filled_shells": {"Sc 3d": {"electrons_per_atom": 2.1, "centre_eV": -1.96, "lower_mark_eV": -5.7, "upper_mark_eV": -0.2}, "Fe 3d": {"electrons_per_atom": 6.8, "centre_eV": -2.51, "lower_mark_eV": -4.3, "upper_mark_eV": -0.8}, "Al 3p": {"electrons_per_atom": 2.4, "centre_eV": -3.7, "lower_mark_eV": -7.5, "upper_mark_eV": -1.1}}, "states_at_the_fermi_level_per_eV_per_atom": 0.53, "mean_states_per_eV_per_atom_in_ranges_from_the_fermi_level": {"−1.5 to 0 eV": 0.56, "−0.3 to 0 eV": 0.5, "0 to 0.3 eV": 0.45, "0 to 1.5 eV": 0.57}, "shares_at_the_fermi_level_percent": {"Fe 3d": 43, "Sc 3d": 31, "Al 3p": 19, "the rest": 7}, "states_at_the_fermi_level_per_eV_per_atom_of_its_element": {"Sc 3d": 1.16, "Fe 3d": 0.81, "Al 3p": 0.17}}, "ground_state": {"method": "r²SCAN", "program": "our DFT code", "energy_above_hull_meV_per_atom": 88, "magnetic_order": "ferrimagnetic", "kind_of_order_is_decided_in_this_method": false}, "notes_on_the_results": {"notes": ["Within 1.5 eV of the Fermi level the density of states, per eV and atom and averaged over about 0.1 eV, is highest (0.72) at +1.45 eV. Within 1.5 eV of the Fermi level it is lowest (0.41) at −0.30 eV.", "The remaining notes are on the crystal's structure and ground state.", "The magnetic order is undecided, since the lowest states are too close to rank with confidence.", "In its magnetic order, a distortion shifts atoms by up to 0.03 Å, which is averaged out in the structure that is given."]}, "run_times": {"this_property": ["Our DFT code, r²SCAN single point with density of states, 2 runs (14 atoms, 1,800-point k-mesh for the density of states, spin-polarised): 2.1 min (256 k-points) and 3.1 min (864 k-points) on 16 vCPUs (Intel Xeon)."]}}